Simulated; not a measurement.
{"formula": "AuIn2Te", "space_group": "R-3m", "property": "relaxed structure and formation energy", "method": {"name": "r²SCAN+rVV10", "program": "dft"}, "notes": ["The values with spin–orbit coupling rest on a further run, with no atom moved. All the others leave it out.", "The hull is built from a list of measured and predicted phases of these elements, in the same method. Most of those were relaxed by a learned potential and then loosely by DFT, which in a few left the potential's cell as it was.", "In our tests the cohesive energies of 22 transition metals missed by 0.4 eV per atom on average, and a compound carries its elements' errors in proportion.", "The states at the Fermi level are averaged over about 0.1 eV.", "The formation energy is relative to fcc Au, fcc In and trigonal Te.", "Our list of phases has no other structure of this formula, so none was compared."], "values": {"formation_energy_eV_per_atom": -0.276, "energy_above_hull_meV_per_atom": 76, "cohesive_energy_eV_per_atom": 3.18, "band_gap_eV": 0.0, "states_at_fermi_level_per_eV_per_atom": 0.37, "unenhanced_sommerfeld_coefficient_mJ_per_K2_per_mol_of_atoms": 0.87, "density_g_per_cm3": 8.94, "volume_Å3_per_atom": 25.74, "magnetic_order": "none", "formation_energy_with_spin_orbit_eV_per_atom": -0.27, "band_gap_with_spin_orbit_eV": 0.0, "states_at_fermi_level_with_spin_orbit_per_eV_per_atom": 0.38, "dimensions_of_bonding": 3, "is_polar": false, "nearest_neighbours_Å": {"Au–In": 2.83, "In–Te": 3.09}, "neighbours": {"Au": "6 In at 2.83 Å [octahedron, angles 85 to 95°]", "In": "3 Au at 2.83 Å and 3 Te at 3.09 Å", "Te": "6 In at 3.09 Å [TeIn₆ octahedron, angles 85 to 95°]"}, "shortest_distances_of_other_pairs_Å": {"In–In": 3.83}, "lowest_mixture_of_other_formulas": [{"formula": "AuIn", "space_group": "Cmcm", "share_of_atoms": 0.5, "formation_energy_eV_per_atom": -0.265, "structure_is_from": "OQMD"}, {"formula": "InTe", "space_group": "R3m", "share_of_atoms": 0.5, "formation_energy_eV_per_atom": -0.439, "structure_is_by_analogy": true}], "energy_above_that_mixture_meV_per_atom": 76}, "structure": {"cell": {"a": 4.16, "c": 20.606}, "sites": [["Au", "3a", 0, 0, 0], ["In", "6c", 0, 0, 0.2608], ["Te", "3b", 0, 0, 0.5]], "relaxed_in": "r²SCAN+rVV10", "before_relaxation": {"source": "a calculated one from the Alexandria database", "space_group": "C2/m", "cell": {"a": 7.342, "b": 4.28, "c": 7.337, "beta": 110.02}, "sites": [["Au", "2a", 0, 0, 0], ["In", "4i", 0.261, 0, 0.7819], ["Te", "2d", 0, 0.5, 0.5]]}}, "notes_on_the_results": {"notes": ["DFT reaches this structure both by itself and after a learned potential has taken the relaxation's first steps. No distortion of lower symmetry was looked for, except any that an order of spins or orbitals brings, so the crystal may be unstable against one.", "The crystal's relaxation began in space group C2/m with 4 atoms in the primitive cell, and ended within 0.03 Å of the higher symmetry of space group R-3m.", "Through its 3 Te, In shares edges with 3 In, and corners with 9 In (In–Te–In 85 to 180°). That count leaves out Au.", "No moments survive from a start with parallel spins."], "on_the_method": {"known_error": "On compounds with a large volume per atom in our tests, it missed measured formation enthalpies by 0.06 eV per atom and volumes by 1.7% on average. Its competing phases and elements may have used any of our builds. Put on one zero, their energies agreed within 0.13 meV per atom in nine of ten, but about one magnetic run in fifty ended in another state."}}, "run_times": {"relaxation_and_ground_state": ["The learned potential PET-MAD, first guess at the structure, which DFT may not use (4 atoms): 14 s on 4 vCPUs (AMD EPYC).", "r²SCAN+rVV10 single point, 4 runs (4 atoms): from 8 s (100 k-points, spin-polarised) to 11 s (288 k-points, spin-polarised, light settings) on 4 vCPUs (AMD EPYC), summing to 36 s.", "r²SCAN+rVV10 relaxation, 2 runs (4 atoms, 7 steps): 8 s (405 k-points) and 28 s (2,048 k-points) on 16 vCPUs (AMD EPYC).", "r²SCAN+rVV10 relaxation (4 atoms, 160 k-points, 4 steps): 11 s on 4 vCPUs (AMD EPYC).", "r²SCAN+rVV10 single point with band energies (4 atoms, 480 k-points, bands at 554 k-points): 9 s on 16 vCPUs (AMD EPYC).", "r²SCAN+rVV10 single point with density of states (4 atoms, 1,372 k-points): 15 s on 16 vCPUs (AMD EPYC).", "r²SCAN+rVV10+SOC single point with density of states (4 atoms, 1,372 k-points): 36 s on 16 vCPUs (AMD EPYC).", "Together these used 30 vCPU-minutes."]}}